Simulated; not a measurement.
{"series": "Loss of Me from BMe2Z as a radical, in the gas", "what_changes": "the ligand Z, which stays", "about": "These values are gathered from the members' own records, and the series may have further members that aren't given here. A pair of members is compared in the methods that have both. The methods disagree on it if two put it in opposite orders, each by more than any stated margin, and it's otherwise too close to tell if one is within that margin. Signs are counted likewise. A percentage is null where the mean size is within the margin. Agreement between methods doesn't show that they're right.", "quantities": [{"quantity": "the reaction's enthalpy at 298 K, in kJ/mol", "methods_and_checks": ["Single points, in Gaussian bases, on PBE0-D3(BJ) structures, with shared vibrational and spin–orbit terms. CCSD(T) is in a triple-zeta basis, with MP2's correction to quadruple zeta. A member may never have been made. The check that follows covers only the members that are marked as within it. On 36 measured main-group bond enthalpies (nearly all to H, halogens or alkyls, and none of them to Ga or In), ωB97M-V is off by a mean of 10 kJ/mol (3.1%), and passes the marks that were set beforehand."], "members": [{"member": "BCpMe2 (Z = Cp)", "ωB97M-V": 399.1, "PBE0-D3(BJ)": 377.7, "r²SCAN-D4": 365.1, "ωB97M(2)": 406.0, "CCSD(T)": 403.2}, {"member": "BHMe2 (Z = H)", "ωB97M-V": 444.6, "PBE0-D3(BJ)": 428.4, "r²SCAN-D4": 407.4, "ωB97M(2)": 442.0, "CCSD(T)": 432.5}, {"member": "BMe3 (Z = Me)", "ωB97M-V": 439.2, "PBE0-D3(BJ)": 420.7, "r²SCAN-D4": 399.6, "ωB97M(2)": 437.4, "CCSD(T)": 428.7}, {"member": "BMe2Et (Z = Et)", "ωB97M-V": 439.6, "PBE0-D3(BJ)": 420.6, "r²SCAN-D4": 400.3, "ωB97M(2)": 437.3, "CCSD(T)": 428.8}, {"member": "BMe2(CF3) (Z = CF3, trifluoromethyl)", "ωB97M-V": 461.0, "PBE0-D3(BJ)": 441.3, "r²SCAN-D4": 421.0, "ωB97M(2)": 457.7, "CCSD(T)": 448.9}, {"member": "BMe2(SiH3) (Z = SiH3, silyl)", "ωB97M-V": 423.2, "PBE0-D3(BJ)": 408.3, "r²SCAN-D4": 386.6, "ωB97M(2)": 423.4, "CCSD(T)": 413.2}, {"member": "BMe2F (Z = F)", "ωB97M-V": 450.1, "PBE0-D3(BJ)": 431.8, "r²SCAN-D4": 411.7, "ωB97M(2)": 447.2, "CCSD(T)": 438.8}, {"member": "BMe2Cl (Z = Cl)", "ωB97M-V": 446.9, "PBE0-D3(BJ)": 427.8, "r²SCAN-D4": 405.8, "ωB97M(2)": 444.1, "CCSD(T)": 434.0}, {"member": "BMe2Br (Z = Br)", "ωB97M-V": 446.7, "PBE0-D3(BJ)": 427.3, "r²SCAN-D4": 404.9, "ωB97M(2)": 443.7, "CCSD(T)": 433.4}, {"member": "BMe2I (Z = I)", "ωB97M-V": 443.4, "PBE0-D3(BJ)": 423.9, "r²SCAN-D4": 400.9, "ωB97M(2)": 440.4, "CCSD(T)": 429.1}, {"member": "BMe2(NH2) (Z = NH2, amido)", "ωB97M-V": 441.6, "PBE0-D3(BJ)": 422.2, "r²SCAN-D4": 400.4, "ωB97M(2)": 439.6, "CCSD(T)": 431.0}, {"member": "BMe2(NMe2) (Z = NMe2, dimethylamido)", "ωB97M-V": 433.2, "PBE0-D3(BJ)": 413.0, "r²SCAN-D4": 390.5, "ωB97M(2)": 430.2, "CCSD(T)": 421.8}, {"member": "BMe2(NEtMe) (Z = NEtMe, ethylmethylamido)", "ωB97M-V": 434.1, "PBE0-D3(BJ)": 413.2, "r²SCAN-D4": 391.0, "ωB97M(2)": 431.0, "CCSD(T)": 422.7}, {"member": "BMe2(NEt2) (Z = NEt2, diethylamido)", "ωB97M-V": 437.0, "PBE0-D3(BJ)": 414.5, "r²SCAN-D4": 393.1, "ωB97M(2)": 433.1, "CCSD(T)": 424.6}, {"member": "BMe2(OH) (Z = OH, hydroxo)", "ωB97M-V": 438.6, "PBE0-D3(BJ)": 420.4, "r²SCAN-D4": 399.9, "ωB97M(2)": 436.6, "CCSD(T)": 428.1}, {"member": "BMe2(OMe) (Z = OMe, methoxo)", "ωB97M-V": 437.0, "PBE0-D3(BJ)": 417.2, "r²SCAN-D4": 397.4, "ωB97M(2)": 433.6, "CCSD(T)": 425.3}, {"member": "BMe2(OEt) (Z = OEt, ethoxo)", "ωB97M-V": 436.2, "PBE0-D3(BJ)": 416.2, "r²SCAN-D4": 396.3, "ωB97M(2)": 432.8, "CCSD(T)": 424.5}, {"member": "BMe2(OiPr) (Z = OiPr, isopropoxo)", "ωB97M-V": 434.7, "PBE0-D3(BJ)": 414.7, "r²SCAN-D4": 394.3, "ωB97M(2)": 431.3, "CCSD(T)": 423.4}, {"member": "BMe2(OtBu) (Z = OtBu, tert-butoxo)", "ωB97M-V": 424.5, "PBE0-D3(BJ)": 403.6, "r²SCAN-D4": 382.4, "ωB97M(2)": 420.7, "CCSD(T)": 413.1}, {"member": "BMe2(OSiH3) (Z = OSiH3, siloxo)", "ωB97M-V": 435.8, "PBE0-D3(BJ)": 417.4, "r²SCAN-D4": 397.2, "ωB97M(2)": 432.6, "CCSD(T)": 424.3}, {"member": "BMe2(acac) (Z = acac, acetylacetonato)", "ωB97M-V": 229.4, "PBE0-D3(BJ)": 215.7, "r²SCAN-D4": 202.8, "ωB97M(2)": 236.3, "CCSD(T)": 221.2}, {"member": "BMe2(Me-amd) (Z = Me-amd, N,N'-dimethylacetamidinato)", "ωB97M-V": 338.7, "PBE0-D3(BJ)": 326.1, "r²SCAN-D4": 310.1, "ωB97M(2)": 344.5, "CCSD(T)": 337.2}], "agreement": {"margin": 4.0, "all methods": {"on_each_member's_sign": {"agree": 22, "disagree": 0}, "on_each_pair's_order": {"agree": 167, "disagree": 0, "too_close_to_tell": 64}}, "PBE0-D3(BJ) against ωB97M-V": {"on_each_member's_sign": {"agree": 22, "disagree": 0}, "on_each_pair's_order": {"agree": 176, "disagree": 0, "too_close_to_tell": 55}, "mean_difference": -18.8, "mean_absolute_difference_as_percent_of_the_mean_size": 4.4, "mean_absolute_difference_in_changes_between_members_as_percent_of_their_mean_size": 6.9}, "r²SCAN-D4 against ωB97M-V": {"on_each_member's_sign": {"agree": 22, "disagree": 0}, "on_each_pair's_order": {"agree": 172, "disagree": 0, "too_close_to_tell": 59}, "mean_difference": -38.9, "mean_absolute_difference_as_percent_of_the_mean_size": 9.2, "mean_absolute_difference_in_changes_between_members_as_percent_of_their_mean_size": 11.8}, "ωB97M(2) against ωB97M-V": {"on_each_member's_sign": {"agree": 22, "disagree": 0}, "on_each_pair's_order": {"agree": 177, "disagree": 0, "too_close_to_tell": 54}, "mean_difference": -1.5, "mean_absolute_difference_as_percent_of_the_mean_size": 0.8, "mean_absolute_difference_in_changes_between_members_as_percent_of_their_mean_size": 8.0}, "CCSD(T) against ωB97M-V": {"on_each_member's_sign": {"agree": 22, "disagree": 0}, "on_each_pair's_order": {"agree": 172, "disagree": 0, "too_close_to_tell": 59}, "mean_difference": -10.3, "mean_absolute_difference_as_percent_of_the_mean_size": 2.5, "mean_absolute_difference_in_changes_between_members_as_percent_of_their_mean_size": 9.1}}}, {"quantity": "the length of the bond that breaks, in Å", "methods_and_checks": ["Relaxed in PBE0-D3(BJ), in the DFT code. On 33 measured gas-phase bond lengths, PBE0-D3(BJ) is off by a mean of 0.009 Å (0.5%), and passes the marks that were set beforehand."], "members": [{"member": "BCpMe2 (Z = Cp)", "PBE0-D3(BJ)": 1.569}, {"member": "BHMe2 (Z = H)", "PBE0-D3(BJ)": 1.557}, {"member": "BMe3 (Z = Me)", "PBE0-D3(BJ)": 1.568}, {"member": "BMe2Et (Z = Et)", "PBE0-D3(BJ)": 1.568}, {"member": "BMe2(CF3) (Z = CF3, trifluoromethyl)", "PBE0-D3(BJ)": 1.55}, {"member": "BMe2(SiH3) (Z = SiH3, silyl)", "PBE0-D3(BJ)": 1.56}, {"member": "BMe2F (Z = F)", "PBE0-D3(BJ)": 1.562}, {"member": "BMe2Cl (Z = Cl)", "PBE0-D3(BJ)": 1.557}, {"member": "BMe2Br (Z = Br)", "PBE0-D3(BJ)": 1.555}, {"member": "BMe2I (Z = I)", "PBE0-D3(BJ)": 1.554}, {"member": "BMe2(NH2) (Z = NH2, amido)", "PBE0-D3(BJ)": 1.577}, {"member": "BMe2(NMe2) (Z = NMe2, dimethylamido)", "PBE0-D3(BJ)": 1.587}, {"member": "BMe2(NEtMe) (Z = NEtMe, ethylmethylamido)", "PBE0-D3(BJ)": 1.586}, {"member": "BMe2(NEt2) (Z = NEt2, diethylamido)", "PBE0-D3(BJ)": 1.583}, {"member": "BMe2(OH) (Z = OH, hydroxo)", "PBE0-D3(BJ)": 1.575}, {"member": "BMe2(OMe) (Z = OMe, methoxo)", "PBE0-D3(BJ)": 1.576}, {"member": "BMe2(OEt) (Z = OEt, ethoxo)", "PBE0-D3(BJ)": 1.576}, {"member": "BMe2(OiPr) (Z = OiPr, isopropoxo)", "PBE0-D3(BJ)": 1.579}, {"member": "BMe2(OtBu) (Z = OtBu, tert-butoxo)", "PBE0-D3(BJ)": 1.58}, {"member": "BMe2(OSiH3) (Z = OSiH3, siloxo)", "PBE0-D3(BJ)": 1.575}, {"member": "BMe2(acac) (Z = acac, acetylacetonato)", "PBE0-D3(BJ)": 1.6}, {"member": "BMe2(Me-amd) (Z = Me-amd, N,N'-dimethylacetamidinato)", "PBE0-D3(BJ)": 1.599}]}]}